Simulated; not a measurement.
{"formula": "Sr2CaO3", "space_group": "Fddd", "property": "Seebeck coefficient against doping and temperature", "of": {"carriers": "holes"}, "method": {"name": "Boltzmann equation at a constant relaxation time, on HSE06's bands with spin–orbit coupling, as our own script fitted them to its levels and r²SCAN's", "program": "The DFT code and BoltzTraP2 26.3.1", "known_error": "In our only tests with gaps over 1 eV in r²SCAN, on three oxides and TiCoSb, whose gaps reach 2.2 eV, it fell short of all 14 measured coefficients, typically by a third. Our checks add no k-points between the lines that a note describes, so a value can occasionally be off by several times what they show, above all where many bands cross near an edge, as in a supercell."}, "notes": ["Each mass is that of one parabolic band with as many holes and the same conductivity or Seebeck coefficient.", "The values without an axis are for grains of all orientations side by side.", "While one sign of carrier conducts, the coefficient depends on how the relaxation time changes with energy, and not on its length. The second set of values has scattering in proportion to the density of states, which in doped crystals missed measurements by more, nearly always falling short, and sometimes had the wrong sign.", "Doping only moves the Fermi level in the static crystal's bands, which is crude at 10²¹ per cm³. Phonon drag and polarons are left out, and whether the crystal can be so doped or so heated isn't calculated.", "The remaining notes are on the crystal's structure and ground state.", "The gap in r²SCAN is typically 20 to 30% too narrow, by our tests."], "caution": "Some of these results are doubtful; see the notes after them.", "values": {"net_doping_per_cm3": [1e+18, 1e+19, 1e+20, 1e+21], "seebeck_coefficient_microvolt_per_K": {"300 K": [658, 461, 274, 139], "600 K": [795, 597, 401, 218], "900 K": [851, 652, 454, 261]}, "seebeck_coefficient_with_scattering_by_density_of_states_microvolt_per_K": {"300 K": [560, 363, 177, 53], "600 K": [684, 486, 291, 122], "900 K": [758, 560, 362, 177]}, "seebeck_coefficient_by_axis_microvolt_per_K": {"a": {"300 K": [659, 461, 273, 130], "600 K": [790, 591, 395, 213], "900 K": [848, 649, 452, 259]}, "b": {"300 K": [657, 460, 276, 151], "600 K": [800, 602, 405, 221], "900 K": [851, 653, 455, 261]}, "c": {"300 K": [659, 461, 273, 132], "600 K": [794, 596, 400, 219], "900 K": [853, 654, 456, 264]}}, "conductivity_over_relaxation_time_1e18_per_ohm_m_s": {"300 K": [0.018, 0.18, 1.8, 17], "600 K": [0.016, 0.16, 1.6, 15], "900 K": [0.013, 0.13, 1.3, 13]}, "conductivity_over_relaxation_time_by_axis_1e18_per_ohm_m_s": {"a": {"300 K": [0.016, 0.16, 1.6, 15], "600 K": [0.014, 0.14, 1.4, 13], "900 K": [0.011, 0.11, 1.1, 11]}, "b": {"300 K": [0.023, 0.23, 2.2, 22], "600 K": [0.021, 0.21, 2.1, 20], "900 K": [0.017, 0.17, 1.7, 16]}, "c": {"300 K": [0.016, 0.16, 1.6, 15], "600 K": [0.014, 0.14, 1.4, 13], "900 K": [0.011, 0.11, 1.1, 11]}}, "fermi_level_below_the_valence_band_top_eV": {"300 K": [-0.12, -0.06, 0.0, 0.1], "600 K": [-0.32, -0.2, -0.08, 0.05], "900 K": [-0.56, -0.38, -0.2, -0.01]}, "conductivity_mass_in_electron_masses": {"300 K": [1.5, 1.5, 1.6, 1.6], "600 K": [1.8, 1.8, 1.8, 1.8], "900 K": [2.1, 2.1, 2.1, 2.2]}, "seebeck_mass_in_electron_masses": {"300 K": [3.6, 3.6, 3.8, 5.5], "600 K": [5.2, 5.2, 5.2, 5.6], "900 K": [5.3, 5.3, 5.3, 5.3]}, "highest_power_factor_over_relaxation_time_1e10_W_per_m_K2_s": {"300 K": 34, "600 K": 73, "900 K": 86}, "doping_at_that_power_factor_per_cm3": {"300 K": 1e+21, "600 K": 1e+21, "900 K": 1e+21}, "seebeck_coefficient_at_that_power_factor_microvolt_per_K": {"300 K": 139, "600 K": 218, "900 K": 261}, "gap_of_these_bands_eV": 4.87}, "structure": {"origin_choice": 2, "cell": {"a": 7.134, "b": 10.085, "c": 21.387}, "sites": [["Sr", "16g", 0.125, 0.125, 0.041], ["Sr", "16g", 0.125, 0.125, 0.3761], ["Ca", "16g", 0.125, 0.125, 0.5419], ["O", "16e", 0.386, 0.125, 0.125], ["O", "32h", 0.1197, 0.3693, 0.7109]], "relaxed_in": "r²SCAN", "starting_structure": "a calculated one from the Alexandria database"}, "ground_state": {"method": "r²SCAN", "program": "dft", "energy_above_hull_meV_per_atom": 26, "magnetic_order": "none"}, "notes_on_the_results": {"notes": ["The bands are r²SCAN's, corrected by a fit to HSE06's own levels at 36 k-points. Near the edges the fit misses a point that is left out of it by about 3 meV, on average.", "The bands have a gap of 4.87 eV, against a gap of 3.85 eV in r²SCAN with spin–orbit coupling.", "Within 0.3 eV of their top, the valence bands have maxima at Γ (one valley, shared by 2 bands), at Γ (one valley, 0.07 eV lower), at the zone-boundary point k = (0, 1, 0) (one valley, shared by 2 bands, 0.13 eV lower), at Γ (one valley, 0.17 eV lower) and further off at other points. Here k is in the reciprocal axes of the conventional cell. Valleys with a barrier of under 15 meV between them count as one. Where two bands cross, the interpolation can make the crossing look like a valley.", "The sums count the calculated bands' states within 1.2 eV of the band edges, with BoltzTraP2's limit on the Fermi function's argument (fd._FD_XMAX) set to 60. For the second set, our script finds the mean squared velocity at each energy in bins of 0.005 meV, on up to eight randomly shifted k-meshes.", "BoltzTraP2 interpolated the bands from 896 k-points that symmetry leaves distinct, and misses further points near the edges by about 2 meV. The crystal's lattice planes lie up to 10.7 Å apart, so each k-point near a band edge was put on a line of 16 across the zone, at right angles to those planes. As a check, the sums were repeated with lines of half as many, and with a Fourier series that is smoother from one line to the next, each time with other random shifts. That changes the given tables of Seebeck coefficients and conductivities by 5% or less, with a coefficient's size taken as at least 86 μV/K and at most 500.", "The highest power factor is sought among the dopings of 10¹⁷ to 10²¹ per cm³ that give the coefficient the carriers' own sign, and leave the Fermi level within 0.5 eV of the gap. At 300, 600 and 900 K it is still rising at one of those limits."]}, "run_times": {"this_property": ["r²SCAN+SOC single point with band energies, 7 runs (24 atoms, 32 k-points): from 20 s (bands at 6 k-points) to 81 s (bands at 71 k-points) on 16 vCPUs, summing to 6.2 min.", "Gaussian-process model of a hybrid's correction to the bands, 3 runs: 2 to 3 s each on 4 vCPUs (AMD EPYC), summing to 8 s.", "HSE06+SOC single point with band energies, 5 runs (24 atoms, 15 k-points, bands at 6 k-points, light settings): 66 to 83 s each on 32 vCPUs (AMD EPYC), summing to 6.5 min.", "r²SCAN+SOC single point with band energies, 8 runs (24 atoms, 32 k-points): from 58 s (bands at 78 k-points) to 9.2 min (bands at 79 k-points) on 16 vCPUs (Intel Xeon), summing to 21 min.", "BoltzTraP2, band interpolation and Boltzmann transport, 3 runs (24 atoms, 35 bands): from 50 s (466 irreducible k-points) to 59 s (896 irreducible k-points) on 4 vCPUs (AMD EPYC), summing to 2.8 min.", "BoltzTraP2, band interpolation and search for valleys (24 atoms, 35 bands, 275 irreducible k-points): 4 s on 4 vCPUs (AMD EPYC).", "Together these used 11 vCPU-hours."]}}